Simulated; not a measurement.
{"formula": "Cs2CaZn3F12", "space_group": "R-3m", "property": "magnetocrystalline anisotropy and orbital moments", "method": {"name": "r²SCAN with spin–orbit coupling, by second variation with a local stand-in for r²SCAN's exchange–correlation kernel in the spins' response", "program": "dft", "known_error": "On 20 ferromagnetic metals in our tests, given their measured structures and orders, it had the measured easy direction for 15 and the anisotropy constant within a factor of two for 10, but another order can reverse its sign."}, "notes": ["These values belong to the calculated collinear order, which may well not be the real one, and another order would have others.", "The finest k-mesh has 1,000 points, with 161 empty bands and a smearing of 0.1 eV.", "An element's sites are numbered as they come in the structure.", "The remaining notes are on the crystal's structure and ground state.", "Without a U, r²SCAN can turn an insulating oxide or halide with moments into a metal.", "r²SCAN can give a metal moments that are too large, or that the real one lacks, and can choose the wrong order."], "caution": "The crystal's structure or ground state is in some doubt; see the notes after the results.", "structure": {"cell": {"a": 7.465, "c": 18.015}, "sites": [["Cs", "6c", 0, 0, 0.3856], ["Ca", "3a", 0, 0, 0], ["Zn", "9d", 0.5, 0, 0.5], ["F", "18h", 0.1281, 0.8719, 0.173], ["F", "18h", 0.1525, 0.8475, 0.9391]], "relaxed_in": "r²SCAN", "starting_structure": "a calculated one from the Alexandria database"}, "values": {"anisotropy_constant_MJ_per_m3": null}, "ground_state": {"method": "r²SCAN", "program": "dft", "energy_above_hull_meV_per_atom": 24, "magnetic_order": "ferromagnetic", "kind_of_order_is_decided_in_this_method": false}, "notes_on_the_results": {"notes": ["None of the figures below is given as a value, since it is an oxide or a halide that comes out as a metal, which is often false and then spoils the anisotropy.", "Spin–orbit coupling is added to the collinear state by second variation. In r²SCAN the spin moments within atomic spheres are Zn 0.23, F1 0.12, F2 0.11 μB. The net spin moment gives μ₀M = 0.08 T.", "The easy axis comes out as c. Spins at right angles to it, along a, cost 0.0219 meV per magnetic atom more, so K = 0.0363 MJ/m³, to within about 0.0005 from the k-points and their smearing.", "Orbital moments within atomic spheres, in second variation, with the spins along c and then along a, and positive where parallel to the atom's spin: Zn 0.013 and 0.020 μB.", "The remaining notes are on the crystal's structure and ground state.", "The magnetic order is undecided, since the lowest states are too close to rank with confidence.", "The ground state's Fermi level lies about 0.5 eV below a gap of about 5.8 eV, with 2 holes between them for every 18 atoms."]}, "run_times": {"this_property": ["r²SCAN single point with force-theorem magnetic anisotropy, 2 runs (18 atoms, 5×5×5 k-mesh, spin-polarised): 30 s and 2.2 min (10×10×10 k-mesh for the non-self-consistent bands) on 16 vCPUs.", "pymatgen, Ewald sums of magnetic dipoles: 1 s on 4 vCPUs (AMD EPYC).", "Together these used 44 vCPU-minutes."]}}